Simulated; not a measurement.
{"material": "amorphous Si₅₅B₄₅ oxide", "family": "silicate glasses and oxynitrides", "design": {"base": "B", "second": "Si", "second_percent": 55, "third": null, "third_percent": 0, "fourth": null, "fourth_percent": 0, "nitrogen": 0}, "nominal_atomic_percent": {"B": 16.22, "O": 63.96, "Si": 19.82}, "method": "One cell of this glass, which learned potentials quenched from the melt and DFT then relaxed. One cell's values scatter about the glass's. Springs kept the hot anions from pairing. So fast a quench leaves more disorder than a real glass has, and the composition may really crystallise or unmix. VASP then calculated the cells in r²SCAN+rVV10 at one k-point, without spin. A cell counts as relaxed if no force is over 0.15 eV/Å. A learned potential proposes how the ions follow a strain or a field, and directions in which it slides are pinned. That can leave one cell's modulus a fifth too high. The moduli are Voigt's averages, an upper bound. Neighbours are counted within 1.32 times the cation's usual distance to its three nearest anions, and their means are over the cations. The mean bond length averages each kind of bond's median. The formation energy is from the elements' crystals and molecules, whose runs had their own cutoff and k-meshes, with no correction. The electrons' responses are plain r²SCAN's. The spectrum is of independent electrons on a finer mesh, with the empty bands raised by HSE06's shift. Tauc's line is fitted where α is 30,000 to 200,000 per cm, and no gap is given where it ends well below the cells' lowest transitions. The index is at 633 nm, from ε∞ in a finite field, with that spectrum's dispersion.", "check_against_measurements": {"summary": "Against measurements on dense films and bulk glasses of oxides and oxynitrides, this method's mean error, and its root-mean-square error in a change, were: density 1% low and 5% (45 cases); Young's modulus 18% low and 21% (29 cases); index 1% high and 3% (34 cases); dielectric constant κ 3% low and 37% (76 cases); Tauc gap 13% low and 23% (31 cases, and 1 with no value). Over amorphous materials of all sorts, they were 1% high and 2% for 50 bond lengths, and 1% high and 13% for 53 coordination numbers. No formation energy or thermal conductivity was compared.", "properties": {"density": {"bar": "met", "least_change_taken_as_resolved": "12%"}, "Young's modulus": {"bar": "missed, with an error in a change of 21% (23% among films), against a bar of 11% and 64% for predicting no change", "least_change_taken_as_resolved": "26%"}, "refractive index": {"bar": "missed, with an error in a change of 4.1% among films, against a bar of 3.5% and 19% for predicting no change", "least_change_taken_as_resolved": "7%"}, "dielectric constant κ": {"bar": "missed, with an error in a change of 37% (45% among films), against a bar of 15% and 90% for predicting no change", "least_change_taken_as_resolved": "57%"}, "Tauc gap": {"bar": "missed, with an error in a change of 23%, against a bar of 9% and 39% for predicting no change", "least_change_taken_as_resolved": "26%"}, "mean bond length": {"bar": "missed, with an error in a change of 2.7% among films, against a bar of 2% and 22% for predicting no change", "least_change_taken_as_resolved": "4%"}, "mean coordination number": {"bar": "missed, with an error in a change of 13% (15% among films), against a bar of 10% and 69% for predicting no change", "least_change_taken_as_resolved": "17%"}}}, "atoms_in_the_cell": {"B": 16, "O": 64, "Si": 20}, "density_g_per_cm3": 2.191, "youngs_modulus_gpa": 47.995, "mean_coordination": 3.583, "mean_bond_length_angstrom": 1.521, "formation_energy_ev_per_atom": -2.79, "static_dielectric_constant": 4.019, "refractive_index": 1.488, "tauc_gap_ev": 7.7, "bulk_modulus_gpa": 24.469, "shear_modulus_gpa": 20.457, "electronic_dielectric_constant": 2.19, "hse06_gap_between_levels_at_gamma_ev": 6.403, "failures": [], "structure_from_the_learned_potential": {"cubic_cell_side_angstrom": 11.094, "positions_angstrom": {"B": [[8.171, 3.875, 5.443], [0.443, 7.895, 8.076], [0.423, 6.465, 2.227], [4.073, 3.102, 6.728], [3.256, 6.955, 4.966], [5.12, 2.62, 2.932], [5.506, 2.6, 0.469], [7.699, 0.409, 6.276], [8.267, 1.919, 4.228], [4.804, 6.401, 6.862], [3.22, 2.884, 10.281], [7.387, 6.309, 0.378], [10.467, 4.37, 5.226], [5.597, 7.47, 1.848], [9.695, 7.352, 6.664], [10.654, 6.71, 4.432]], "O": [[6.673, 7.259, 0.999], [10.953, 7.245, 3.226], [6.123, 10.537, 4.268], [3.215, 2.046, 6.866], [8.381, 1.234, 3.069], [8.145, 9.665, 2.901], [11.08, 5.413, 4.638], [2.097, 10.295, 9.539], [5.645, 2.177, 1.726], [5.003, 3.383, 7.708], [3.839, 11.043, 5.435], [0.061, 5.444, 10.109], [4.016, 3.942, 5.657], [6.58, 0.691, 7.046], [2.152, 6.768, 5.926], [6.35, 9.246, 7.645], [8.721, 6.509, 0.036], [7.173, 8.367, 5.117], [8.938, 1.628, 9.749], [8.344, 10.307, 6.389], [5.057, 1.776, 3.995], [4.551, 6.986, 5.68], [11.027, 0.528, 8.838], [10.719, 6.973, 7.487], [6.836, 0.019, 9.567], [4.457, 3.076, 10.91], [0.045, 9.192, 8.19], [1.763, 0.258, 1.464], [4.681, 3.882, 3.042], [9.11, 4.015, 10.911], [8.22, 1.345, 5.459], [7.331, 4.099, 8.773], [11.008, 3.125, 5.123], [10.67, 5.592, 1.547], [4.493, 10.93, 8.611], [5.837, 8.347, 2.865], [3.857, 6.194, 7.842], [2.689, 8.89, 1.586], [6.778, 5.087, 0.085], [4.358, 6.957, 1.716], [1.729, 6.569, 1.922], [1.549, 4.946, 7.921], [6.056, 5.888, 7.211], [7.045, 3.756, 6.16], [3.28, 5.816, 4.004], [6.815, 2.473, 10.81], [1.597, 1.165, 4.876], [10.267, 10.883, 1.893], [1.686, 7.512, 8.446], [2.221, 3.424, 3.734], [8.545, 7.792, 7.249], [0.263, 2.004, 2.767], [8.233, 3.282, 4.184], [11.065, 1.651, 0.191], [2.938, 1.649, 9.792], [9.268, 4.543, 5.897], [1.756, 10.911, 7.054], [2.332, 3.907, 10.201], [3.043, 8.039, 4.011], [3.98, 10.873, 2.758], [7.947, 0.209, 0.776], [0.041, 3.083, 9.06], [3.975, 10.788, 0.172], [9.87, 7.395, 5.313]], "Si": [[2.972, 7.52, 2.469], [1.005, 2.459, 4.125], [9.959, 5.419, 0.114], [1.006, 4.36, 9.322], [6.036, 10.747, 8.191], [6.334, 4.328, 7.486], [3.529, 4.275, 4.144], [0.311, 0.907, 1.588], [6.851, 9.18, 3.766], [3.416, 0.085, 9.8], [7.693, 0.966, 10.503], [10.578, 1.749, 9.756], [2.294, 6.347, 7.467], [4.714, 0.186, 4.108], [2.598, 0.762, 6.077], [8.688, 11.008, 2.206], [7.592, 3.971, 10.338], [3.084, 10.421, 1.51], [7.563, 8.881, 6.598], [0.973, 10.493, 8.392]]}}, "structure_relaxed_by_dft": {"cubic_cell_side_angstrom": 11.006, "positions_angstrom": {"B": [[8.129, 3.814, 5.4], [0.409, 7.786, 8.093], [0.379, 6.441, 2.21], [4.0, 3.085, 6.698], [3.212, 6.962, 4.919], [5.149, 2.638, 2.984], [5.458, 2.579, 0.51], [7.667, 0.368, 6.211], [8.246, 1.871, 4.172], [4.794, 6.386, 6.783], [3.172, 2.879, 10.225], [7.303, 6.25, 0.346], [10.426, 4.335, 5.227], [5.529, 7.415, 1.818], [9.601, 7.247, 6.684], [10.574, 6.684, 4.435]], "O": [[6.618, 7.2, 0.994], [10.838, 7.22, 3.22], [6.148, 10.456, 4.246], [3.155, 2.016, 6.802], [8.317, 1.186, 3.01], [8.117, 9.521, 2.846], [0.012, 5.388, 4.629], [2.034, 10.226, 9.5], [5.653, 2.197, 1.771], [4.95, 3.347, 7.671], [3.851, 10.912, 5.42], [0.059, 5.426, 10.025], [3.923, 3.972, 5.665], [6.517, 0.664, 6.937], [2.13, 6.812, 5.914], [6.23, 9.129, 7.541], [8.628, 6.458, 10.975], [7.135, 8.233, 5.056], [8.824, 1.635, 9.628], [8.289, 10.164, 6.37], [5.068, 1.788, 4.042], [4.529, 6.981, 5.605], [10.896, 0.528, 8.712], [10.604, 6.842, 7.523], [6.741, 10.993, 9.45], [4.38, 3.036, 10.903], [11.0, 9.081, 8.168], [1.802, 0.352, 1.45], [4.732, 3.913, 3.102], [9.038, 3.956, 10.847], [8.235, 1.287, 5.403], [7.296, 4.052, 8.682], [10.993, 3.1, 5.128], [10.528, 5.558, 1.555], [4.399, 10.852, 8.482], [5.748, 8.304, 2.831], [3.865, 6.197, 7.786], [2.677, 8.877, 1.535], [6.698, 5.022, 0.073], [4.294, 6.892, 1.68], [1.675, 6.559, 1.869], [1.571, 4.904, 7.832], [6.038, 5.837, 7.104], [6.985, 3.675, 6.09], [3.179, 5.805, 3.978], [6.731, 2.426, 10.711], [1.617, 1.107, 4.786], [10.228, 10.774, 1.846], [1.67, 7.441, 8.459], [2.257, 3.365, 3.658], [8.43, 7.658, 7.249], [0.229, 2.024, 2.735], [8.215, 3.237, 4.134], [10.968, 1.653, 0.149], [2.888, 1.665, 9.685], [9.214, 4.484, 5.887], [1.728, 10.765, 6.985], [2.29, 3.906, 10.145], [2.997, 8.034, 3.953], [4.009, 10.832, 2.738], [7.893, 0.155, 0.728], [0.014, 3.086, 8.937], [3.988, 10.756, 0.148], [9.815, 7.361, 5.342]], "Si": [[2.921, 7.499, 2.412], [1.025, 2.428, 4.079], [9.864, 5.379, 0.104], [0.995, 4.344, 9.231], [5.938, 10.641, 8.072], [6.287, 4.275, 7.409], [3.504, 4.279, 4.126], [0.318, 0.931, 1.55], [6.818, 9.074, 3.722], [3.364, 0.107, 9.702], [7.604, 0.926, 10.384], [10.464, 1.752, 9.63], [2.295, 6.327, 7.434], [4.734, 0.192, 4.108], [2.58, 0.709, 6.02], [8.646, 10.874, 2.154], [7.53, 3.909, 10.249], [3.103, 10.401, 1.493], [7.481, 8.749, 6.549], [0.929, 10.385, 8.325]]}}, "run_times": ["melt and quench on the learned potential PET-MAD-S 1.6, 6 runs (97 to 100 atoms): 2,860 to 4,270 s each on 4 vCPUs (AMD EPYC, Intel Xeon).", "r²SCAN+rVV10 relaxation in VASP, 6 runs (97 to 100 atoms): 281 to 829 s each on 16 vCPUs (AMD EPYC, Intel Xeon).", "r²SCAN response to a field in VASP, 4 runs (97 to 100 atoms): 679 to 1,193 s each on 16 vCPUs (AMD EPYC, Intel Xeon).", "r²SCAN response to a field in VASP (again, by damped steps, as the Born charges had missed their sum rule), 3 runs (100 atoms): 1,005 to 2,899 s each on 16 vCPUs (AMD EPYC, Intel Xeon).", "r²SCAN+rVV10 force constants in VASP, 4 runs (97 to 100 atoms): 400 to 661 s each on 16 vCPUs (AMD EPYC).", "r²SCAN+rVV10 elastic constants in VASP, 6 runs (97 to 100 atoms): 642 to 1,083 s each on 16 vCPUs (AMD EPYC, Intel Xeon).", "HSE06 levels in VASP, 4 runs (97 to 100 atoms): 73 to 115 s each on 16 vCPUs (AMD EPYC, Intel Xeon).", "r²SCAN optical spectrum in VASP, 4 runs (97 to 100 atoms): 381 to 436 s each on 16 vCPUs (AMD EPYC, Intel Xeon)."]}